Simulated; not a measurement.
{"formula": "Y6SbAs2Se3", "space_group": "C2/m", "property": "relaxed structure and formation energy", "method": {"name": "r²SCAN+rVV10", "program": "dft"}, "notes": ["A learned potential took the relaxation's first steps, and DFT finished it. No distortion of lower symmetry was looked for, except any that an order of spins or orbitals brings, so the crystal may be unstable against one.", "The values with spin–orbit coupling rest on a further run, with no atom moved. All the others leave it out.", "The hull is built from a list of measured and predicted phases of these elements, in the same method. Most of those were relaxed by a learned potential and then loosely by DFT, which in a few left the potential's cell as it was.", "In our tests the cohesive energies of 22 transition metals missed by 0.4 eV per atom on average, and a compound carries its elements' errors in proportion.", "The states at the Fermi level are averaged over about 0.1 eV.", "A label such as Y1 counts that element's sites, in the structure's order.", "The formation energy is relative to hcp Y (ferromagnetic in r²SCAN+rVV10, unlike the real metal; the moments lower that metal by about 40 meV per Y atom), rhombohedral Sb, grey As and trigonal Se.", "Our list of phases has no other structure of this formula, so none was compared."], "values": {"formation_energy_eV_per_atom": -1.903, "energy_above_hull_meV_per_atom": 16, "cohesive_energy_eV_per_atom": 5.49, "band_gap_eV": 0.0, "states_at_fermi_level_per_eV_per_atom": 0.34, "unenhanced_sommerfeld_coefficient_mJ_per_K2_per_mol_of_atoms": 0.79, "density_g_per_cm3": 5.78, "volume_Å3_per_atom": 24.96, "magnetic_order": "none", "formation_energy_with_spin_orbit_eV_per_atom": -1.903, "band_gap_with_spin_orbit_eV": 0.0, "states_at_fermi_level_with_spin_orbit_per_eV_per_atom": 0.34, "dimensions_of_bonding": 3, "is_polar": false, "nearest_neighbours_Å": {"Y–As": 2.84, "Y–Se": 2.87, "Y–Sb": 2.97}, "neighbours": {"Y1": "2 As at 2.86 Å, 3 Se (1 at 2.89 and 2 at 2.99 Å) and 1 Sb at 3.00 Å", "Y2": "3 As (1 at 2.84 and 2 at 2.87 Å) and 3 Se (2 at 2.98 and 1 at 2.99 Å) [YAs₃Se₃ octahedron]", "Y3": "1 As at 2.85 Å, 3 Se (2 at 2.87 and 1 at 2.97 Å) and 2 Sb at 2.97 Å [YAsSe₃, with angles of 90, 92 and 177°]", "Sb": "6 Y (4 at 2.97 and 2 at 3.00 Å) [octahedron, angles 87 to 93°]", "As": "6 Y at 2.84 to 2.87 Å", "Se1": "6 Y (4 at 2.87 and 2 at 2.99 Å)", "Se2": "6 Y at 2.89 to 2.99 Å"}, "shortest_distances_of_other_pairs_Å": {"Y–Y": 3.96}, "lowest_mixture_of_other_formulas": [{"formula": "Y3AsSe2", "space_group": "Immm", "share_of_atoms": 0.4, "formation_energy_eV_per_atom": -2.027, "structure_is_from": "Alexandria"}, {"formula": "Y2AsSe", "space_group": "I4_1/amd", "share_of_atoms": 0.4, "formation_energy_eV_per_atom": -2.007, "structure_is_by_analogy": true}, {"formula": "Y6Sb5Se", "space_group": "C2/m", "share_of_atoms": 0.2, "formation_energy_eV_per_atom": -1.53, "structure_is_from": "Alexandria"}], "energy_above_that_mixture_meV_per_atom": 16}, "structure": {"cell": {"a": 18.007, "b": 4.127, "c": 8.275, "beta": 103.07}, "sites": [["Y", "4i", 0.1708, 0, 0.0974], ["Y", "4i", 0.1707, 0, 0.5772], ["Y", "4i", 0.4954, 0, 0.739], ["Sb", "2a", 0, 0, 0], ["As", "4i", 0.3327, 0, 0.6649], ["Se", "2c", 0, 0, 0.5], ["Se", "4i", 0.3354, 0, 0.1669]], "relaxed_in": "r²SCAN+rVV10", "before_relaxation": {"source": "a calculated one from the Alexandria database", "space_group": "C2/m", "cell": {"a": 18.122, "b": 4.152, "c": 8.322, "beta": 103.11}, "sites": [["Y", "4i", 0.1712, 0, 0.0976], ["Y", "4i", 0.1706, 0, 0.577], ["Y", "4i", 0.4954, 0, 0.7385], ["Sb", "2a", 0, 0, 0], ["As", "4i", 0.3327, 0, 0.6651], ["Se", "2c", 0, 0, 0.5], ["Se", "4i", 0.3355, 0, 0.1668]]}}, "notes_on_the_results": {"notes": ["Through its 2 As and 3 Se, Y1 shares edges with 8 Y, and corners with 9 Y (Y–As/Se–Y 92 to 178°). Through its 3 As and 3 Se, Y2 shares edges with 12 Y, and corners with 6 Y (Y–As/Se–Y 176 to 180°). Through its 1 As and 3 Se, Y3 shares edges with 5 Y, and corners with 10 Y (Y–As/Se–Y 92 to 180°). That count leaves out Sb.", "No lower state came from starting with parallel spins."], "on_the_method": {"known_error": "On compounds with a large volume per atom in our tests, it missed measured formation enthalpies by 0.06 eV per atom and volumes by 1.7% on average. Its competing phases and elements may have used any of our builds. Put on one zero, their energies agreed within 0.13 meV per atom in nine of ten, but about one magnetic run in fifty ended in another state."}}, "run_times": {"relaxation_and_ground_state": ["The learned potential PET-MAD, first guess at the structure, which DFT may not use (12 atoms): 11 s on 4 vCPUs (AMD EPYC).", "r²SCAN+rVV10 single point (12 atoms, 36 k-points, spin-polarised): 22 s on 4 vCPUs (AMD EPYC).", "r²SCAN+rVV10 single point, 4 runs (12 atoms): from 7 s (120 k-points, light settings) to 12 s (288 k-points) on 16 vCPUs (AMD EPYC), summing to 42 s.", "r²SCAN+rVV10 relaxation (12 atoms, 144 k-points, 5 steps): 13 s on 16 vCPUs (AMD EPYC).", "r²SCAN+rVV10 single point with band energies (12 atoms, 160 k-points, bands at 225 k-points): 17 s on 16 vCPUs (AMD EPYC).", "r²SCAN+rVV10 single point with density of states (12 atoms, 80 k-points, 640-point k-mesh for the density of states): 21 s on 16 vCPUs (AMD EPYC).", "r²SCAN+rVV10+SOC single point with density of states (12 atoms, 80 k-points, 640-point k-mesh for the density of states): 37 s on 16 vCPUs (AMD EPYC).", "Together these used 37 vCPU-minutes."]}}